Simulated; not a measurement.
{"formula": "YSc4As5", "space_group": "Immm", "property": "Bader charges", "method": {"name": "r²SCAN, with Bader's analysis of the density", "program": "our DFT code", "known_error": "In our tests on over 100 crystals, our DFT code's and VASP's mean charges of an element differed by 0.01 e in the median, and by about 0.3 e at most, in perchlorates, where our DFT code's match a calculation with all the electrons."}, "notes": ["A Bader charge is not an oxidation state: in a salt it's usually smaller, and in an alloy it also counts how the atoms share the space.", "Our own script averages the atoms' charges, and gives any maximum of the density on a bond between two like atoms of a non-metal or metalloid to those atoms.", "Electrons between the atoms, as in an electride, count as an atom's unless the density has a maximum there."], "structure": {"cell": {"a": 3.922, "b": 5.567, "c": 19.594}, "sites": [["Y", "2a", 0, 0, 0], ["Sc", "4i", 0, 0, 0.2025], ["Sc", "4i", 0, 0, 0.3989], ["As", "2d", 0.5, 0, 0.5], ["As", "4j", 0.5, 0, 0.1059], ["As", "4j", 0.5, 0, 0.3006]], "relaxed_in": "r²SCAN", "starting_structure": "a calculated one from the Alexandria database"}, "values": {"mean_charges_e": {"Y": 1.79, "Sc": 1.69, "As": -1.71}, "mean_basin_volumes_Å3": {"Y": 14.8, "Sc": 11.3, "As": 30.8}}, "ground_state": {"method": "r²SCAN", "program": "our DFT code", "energy_above_hull_meV_per_atom": 21, "magnetic_order": "none"}, "run_times": {"this_property": ["Our DFT code, r²SCAN single point with Bader charges (10 atoms, 400 k-points): 30 s on 4 vCPUs (AMD EPYC)."]}}